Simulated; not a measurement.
{"formula": "Ca2FeAsO6", "space_group": "P4mm", "property": "surface energy and band edges", "of": {"face": "(1 1 1)", "terminations": ["half a plane of O, with 2 O at 1.35 Å and FeAs at 1.67 Å beneath it as cut", "half a plane of O, with 2 O at 0.13 Å and 2 Ca at 1.03 Å beneath it as cut"]}, "method": {"name": "r²SCAN+U (U = 2.5 eV on Fe) on a slab", "program": "dft"}, "notes": ["The cut leaves half of one plane on each side, and a face that ends in a whole plane can have very different values.", "The cut breaks 18.9 Ca–O (2.38 to 2.70 Å) and 4.7 Fe–O (1.98 Å) bonds per nm², for the two new faces together.", "The slab's two sides differ, so its energy and stress are their means, and any pair of numbers is in the order of the terminations.", "With a U, the d or f electrons at a face may have several states, and no other was sought.", "The slab is bare and stoichiometric. A learned potential (PET-OMat) chose its cut.", "The remaining notes are on the crystal's structure and ground state.", "In our tests on oxides, the gap in r²SCAN with a U missed measured ones by 0.5 eV on average, and was about as often too wide as too narrow.", "r²SCAN+U can choose the wrong magnetic order, or give one to a crystal that really has none."], "caution": "Some of these results are doubtful; see the notes after them.", "values": {"mean_surface_energy_J_per_m2": null, "ionisation_energy_eV": null, "electron_affinity_eV": null}, "structure": {"cell": {"a": 5.131, "c": 4.551}, "sites": [["Ca", "2c", 0.5, 0, 0], ["Fe", "1a", 0, 0, 0.4586], ["As", "1b", 0.5, 0.5, 0.4426], ["O", "1a", 0, 0, 0.862], ["O", "1b", 0.5, 0.5, 0.8179], ["O", "4d", 0.2627, 0.2627, 0.3371]], "relaxed_in": "r²SCAN+U (U = 2.5 eV on Fe)", "starting_structure": "a calculated one from the Alexandria database", "slab": {"atoms": 60, "thickness_A": 17.0, "surface_cell": {"a": 6.86, "b": 6.86, "gamma": 116.1}}}, "ground_state": {"method": "r²SCAN+U", "program": "dft", "energy_above_hull_meV_per_atom": 126, "magnetic_order": "antiferromagnetic"}, "notes_on_the_results": {"notes": ["As cut, the slab has an electric field inside, from a polar cut or from charge that passes between its sides, and it wasn't relaxed. Another termination of this face needn't have one. Such a field tilts a slab's levels, and makes its energy depend on its thickness. So its figures are unreliable, and none is given as a value."], "on_the_method": {"known_error": "None applies, since it gives no value."}}, "run_times": {"this_property": ["The learned potential PET-OMat, first guess at the structure, which DFT may not use (20 atoms): 12 s on 4 vCPUs (AMD EPYC).", "The learned potential PET-OMat, screening and relaxations of candidate slabs, 5 runs: from 1.8 min (at most 96 atoms, 1 face) to 16 min (at most 200 atoms, 7 faces) on 16 vCPUs, summing to 29 min.", "r²SCAN+U relaxation in a fixed cell, 4 runs (spin-polarised, cell with vacuum): from 85 s (60 atoms, 6 k-points, 7 steps) to 5.4 min (80 atoms, 9 k-points, 9 steps) on 16 vCPUs (Intel Xeon), summing to 14 min.", "r²SCAN+U single point, 10 runs (spin-polarised): from 31 s (60 atoms, 9 k-points, cell with vacuum) to 14 min (100 atoms, 64 k-points, cell with vacuum) on 16 vCPUs, summing to 31 min.", "r²SCAN+U single point, 4 runs (20 atoms, spin-polarised): from 26 s (54 k-points) to 58 s (63 k-points) on 4 vCPUs (Intel Xeon), summing to 2.5 min.", "r²SCAN+U single point with band energies, 2 runs (9 k-points, spin-polarised, cell with vacuum): 4.5 min (80 atoms, bands at 20 k-points) and 7.7 min (100 atoms, bands at 17 k-points) on 16 vCPUs (Intel Xeon).", "r²SCAN+U single point with band energies (20 atoms, 3×3×3 k-mesh, bands at 1 k-point, spin-polarised): 18 s on 4 vCPUs (Intel Xeon).", "HSE06 single point with band energies (20 atoms, 3×3×3 k-mesh, bands at 3 k-points, spin-polarised): 78 s on 16 vCPUs (Intel Xeon).", "Together these used 23 vCPU-hours.", "These runs were for 4 cuts of its faces together."]}}